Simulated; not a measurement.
{"formula": "BaZn9Al2", "space_group": "I4_1/amd", "property": "relaxed structure and formation energy", "method": {"name": "r²SCAN", "program": "dft", "known_error": "On alloys and other crystals with few anions or none in our tests, it missed measured formation enthalpies by 0.05 eV per atom and volumes by 1.5% on average. Its competing phases and elements may have used any of our builds. Put on one zero, their energies agreed within 0.13 meV per atom in nine of ten, but about one magnetic run in fifty ended in another state."}, "notes": ["A learned potential took the relaxation's first steps, and DFT finished it. No distortion of lower symmetry was looked for, except any that an order of spins or orbitals brings, so the crystal may be unstable against one.", "The hull is built from a list of measured and predicted phases of these elements, in the same method. Most of those were relaxed by a learned potential and then loosely by DFT, which in a few left the potential's cell as it was.", "The states at the Fermi level are averaged over about 0.1 eV.", "A label such as Zn1 counts that element's sites, in the structure's order.", "The formation energy is relative to bcc Ba, hcp Zn and fcc Al.", "Our list of phases has no other structure of this formula, so none was compared."], "structure": {"origin_choice": 2, "cell": {"a": 10.697, "c": 7.128}, "sites": [["Ba", "4a", 0, 0.75, 0.125], ["Zn", "4b", 0, 0.25, 0.375], ["Zn", "32i", 0.1239, 0.0431, 0.1804], ["Al", "8d", 0, 0, 0.5]], "relaxed_in": "r²SCAN", "before_relaxation": {"source": "a calculated one from the Alexandria database", "space_group": "I4_1/amd", "origin_choice": 2, "cell": {"a": 10.837, "c": 7.229}, "sites": [["Ba", "4a", 0, 0.75, 0.125], ["Zn", "4b", 0, 0.25, 0.375], ["Zn", "32i", 0.123, 0.0432, 0.1785], ["Al", "8d", 0, 0, 0.5]]}}, "values": {"formation_energy_eV_per_atom": -0.167, "energy_above_hull_meV_per_atom": 44, "cohesive_energy_eV_per_atom": 2.04, "band_gap_eV": 0.0, "states_at_fermi_level_per_eV_per_atom": 0.29, "unenhanced_sommerfeld_coefficient_mJ_per_K2_per_mol_of_atoms": 0.69, "density_g_per_cm3": 6.35, "volume_Å3_per_atom": 16.99, "magnetic_order": "none", "dimensions_of_bonding": 3, "is_polar": false, "nearest_neighbours_Å": {"Zn–Al": 2.64, "Ba–Zn": 3.38}, "neighbours": {"Ba": "18 Zn (8 at 3.38, 8 at 3.43 and 2 at 3.56 Å) and 4 Al at 3.78 Å", "Zn1": "4 Al at 2.82 Å, 8 Zn at 2.93 Å and 2 Ba at 3.56 Å", "Zn2": "2 Al at 2.64 and 2.68 Å, 8 Zn at 2.65 to 3.04 Å and 2 Ba at 3.38 and 3.43 Å", "Al": "10 Zn (4 at 2.64, 4 at 2.68 and 2 at 2.82 Å) and 2 Ba at 3.78 Å"}, "lowest_mixture_of_other_formulas": [{"formula": "BaZn13", "space_group": "Fm-3c", "share_of_atoms": 0.808, "formation_energy_eV_per_atom": -0.216, "structure_is_from": "the Materials Project"}, {"formula": "BaAl4", "space_group": "I4/mmm", "share_of_atoms": 0.128, "formation_energy_eV_per_atom": -0.28, "structure_is_from": "the Materials Project"}, {"formula": "Al", "share_of_atoms": 0.064}], "energy_above_that_mixture_meV_per_atom": 44}, "notes_on_the_results": {"notes": ["No lower state came from starting with parallel spins."]}, "run_times": {"relaxation_and_ground_state": ["The learned potential PET-MAD, first guess at the structure, which DFT may not use (24 atoms): 20 s on 4 vCPUs (AMD EPYC).", "r²SCAN single point, 2 runs (24 atoms): 27 s (96 k-points, light settings) and 45 s (32 k-points, spin-polarised) on 4 vCPUs (Intel Xeon).", "r²SCAN single point, 3 runs (24 atoms): from 14 s to 24 s (both of those: 96 k-points, spin-polarised, light settings) on 16 vCPUs (Intel Xeon), summing to 53 s.", "r²SCAN relaxation (24 atoms, 96 k-points, 5 steps): 18 s on 16 vCPUs (Intel Xeon).", "r²SCAN single point with band energies (24 atoms, 108 k-points, bands at 72 k-points): 53 s on 16 vCPUs (Intel Xeon).", "Together these used 39 vCPU-minutes."]}}